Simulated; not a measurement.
{"formula": "AgAu7Zn2", "space_group": "I4/mmm", "property": "Bader charges", "method": {"name": "r²SCAN, with Bader's analysis of the density", "program": "our DFT code", "known_error": "In our tests on over 100 crystals, our DFT code's and VASP's mean charges of an element differed by 0.01 e in the median, and by about 0.3 e at most, in perchlorates, where our DFT code's match a calculation with all the electrons."}, "notes": ["Sites are numbered by element in the order of the structure's list, and are given only where an element's atoms differ by 0.05 e or more.", "A Bader charge is not an oxidation state: in a salt it's usually smaller, and in an alloy it also counts how the atoms share the space.", "Our own script averages the atoms' charges, and gives any maximum of the density on a bond between two like atoms of a non-metal or metalloid to those atoms.", "Electrons between the atoms, as in an electride, count as an atom's unless the density has a maximum there.", "The values leave out spin–orbit coupling."], "structure": {"cell": {"a": 3.962, "c": 23.056}, "sites": [["Ag", "2a", 0, 0, 0], ["Au", "2b", 0, 0, 0.5], ["Au", "4d", 0, 0.5, 0.25], ["Au", "8g", 0, 0.5, 0.0964], ["Zn", "4e", 0, 0, 0.3274]], "relaxed_in": "r²SCAN", "starting_structure": "a calculated one from the Alexandria database"}, "values": {"mean_charges_e": {"Ag": 0.29, "Au": -0.23, "Zn": 0.66}, "charges_of_unlike_sites_e": {"Au1": -0.15, "Au2": -0.31, "Au3": -0.21}, "mean_basin_volumes_Å3": {"Ag": 15.2, "Au": 20.3, "Zn": 11.7}}, "ground_state": {"method": "r²SCAN", "program": "our DFT code", "energy_above_hull_meV_per_atom": 41, "magnetic_order": "none"}, "run_times": {"this_property": ["Our DFT code, r²SCAN single point with Bader charges (10 atoms, 675 k-points): 25 s on 4 vCPUs (AMD EPYC)."]}}